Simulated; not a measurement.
{"formula": "KNaHfO3", "space_group": "C2/c", "property": "relaxed structure and formation energy", "method": {"name": "r²SCAN", "program": "dft", "known_error": "On oxides and halides in our tests, it missed measured formation enthalpies by 0.07 eV per atom and volumes by 1% on average. Its competing phases and elements may have used any of our builds. Put on one zero, their energies agreed within 0.13 meV per atom in nine of ten, but about one magnetic run in fifty ended in another state."}, "notes": ["The values with spin–orbit coupling rest on a further run, with no atom moved. All the others leave it out.", "The hull is built from a list of measured and predicted phases of these elements, in the same method. Most of those were relaxed by a learned potential and then loosely by DFT, which in a few left the potential's cell as it was.", "In our tests the cohesive energies of 22 transition metals missed by 0.4 eV per atom on average, and a compound carries its elements' errors in proportion.", "A label such as O1 counts that element's sites, in the structure's order.", "The formation energy is relative to bcc K, bcc Na, hcp Hf and O₂ molecules.", "Our list of phases has no other structure of this formula, so none was compared.", "The gap in r²SCAN is typically 20 to 30% too narrow, by our tests."], "values": {"formation_energy_eV_per_atom": -2.743, "energy_above_hull_meV_per_atom": 60, "cohesive_energy_eV_per_atom": 5.55, "band_gap_eV": 4.32, "gap_is_direct": false, "least_direct_gap_eV": 4.34, "density_g_per_cm3": 5.01, "volume_Å3_per_atom": 15.95, "magnetic_order": "none", "formation_energy_with_spin_orbit_eV_per_atom": -2.743, "band_gap_with_spin_orbit_eV": 4.31, "least_direct_gap_with_spin_orbit_eV": 4.33, "dimensions_of_bonding": 3, "is_polar": false, "nearest_neighbours_Å": {"Hf–O": 1.91, "Na–O": 2.27, "K–O": 2.9}, "neighbours": {"K": "8 O at 2.90 to 3.31 Å [distorted KO₈ cube; 2 more O at 3.74 Å]", "Na": "5 O (1 at 2.27, 2 at 2.33 and 2 at 2.38 Å)", "Hf": "5 O (1 at 1.91, 2 at 2.04 and 2 at 2.09 Å)", "O1": "1 Hf at 1.91 Å, 1 Na at 2.27 Å and 4 K (2 at 2.90 and 2 at 2.95 Å)", "O2": "2 Hf at 2.04 and 2.09 Å (99° apart), 2 Na at 2.33 and 2.38 Å and 2 K at 3.18 and 3.31 Å"}, "shortest_distances_of_other_pairs_Å": {"Hf–Hf": 3.15, "Na–Hf": 3.32, "Na–Na": 3.35, "K–Na": 3.39, "K–Hf": 3.58, "K–K": 3.87}, "lowest_mixture_of_other_formulas": [{"formula": "K3NaHf2O6", "space_group": "C2/m", "share_of_atoms": 0.667, "formation_energy_eV_per_atom": -2.78, "structure_is_by_analogy": true}, {"formula": "Na2HfO3", "space_group": "C2/c", "share_of_atoms": 0.333, "formation_energy_eV_per_atom": -2.848, "structure_is_by_analogy": true}], "energy_above_that_mixture_meV_per_atom": 60}, "structure": {"cell": {"a": 5.888, "b": 11.425, "c": 5.731, "beta": 96.83}, "sites": [["K", "4e", 0, 0.2355, 0.25], ["Na", "4e", 0, 0.9238, 0.25], ["Hf", "4e", 0, 0.5574, 0.25], ["O", "4e", 0, 0.7247, 0.25], ["O", "8f", 0.2225, 0.4775, 0.5001]], "relaxed_in": "r²SCAN", "before_relaxation": {"source": "a calculated one, made by putting other elements into a structure from the Materials Project or the Crystallography Open Database and relaxing it with the learned potential PET-OMat", "space_group": "C2/c", "cell": {"a": 5.984, "b": 11.59, "c": 5.779, "beta": 93.1}, "sites": [["K", "4e", 0, 0.2361, 0.25], ["Na", "4e", 0, 0.9239, 0.25], ["Hf", "4e", 0, 0.5569, 0.25], ["O", "4e", 0, 0.723, 0.25], ["O", "8f", 0.2213, 0.4894, 0.4997]]}}, "notes_on_the_results": {"notes": ["DFT reaches this structure both by itself and after a learned potential has taken the relaxation's first steps. No distortion of lower symmetry was looked for, except any that an order of spins or orbitals brings, so the crystal may be unstable against one.", "Through its 5 O, Na shares edges with 2 Na and 2 Hf, and corners with 5 Hf. Through its 5 O, Hf shares edges with 2 Na and 2 Hf, and corners with 5 Na. That count leaves out K.", "No moments survive from a start with parallel spins.", "The band gap is indirect, from the zone-boundary point k = (0, 1, 0) to Γ. The least direct gap lies at Γ. Here k is in the reciprocal axes of the conventional cell."]}, "run_times": {"relaxation_and_ground_state": ["r²SCAN single point, 4 runs (12 atoms): from 8 s (32 k-points) to 26 s (200 k-points) on 4 vCPUs (Intel Xeon), summing to 79 s.", "r²SCAN relaxation, 2 runs (12 atoms, 6 steps): 23 s (45 k-points) and 25 s (32 k-points) on 4 vCPUs (Intel Xeon).", "r²SCAN single point with band energies (12 atoms, 48 k-points, bands at 94 k-points): 12 s on 16 vCPUs (Intel Xeon).", "r²SCAN single point with band energies (12 atoms, 48 k-points, bands at 10 k-points): 11 s on 4 vCPUs (Intel Xeon).", "r²SCAN+SOC single point with band energies (12 atoms, 32 k-points, bands at 10 k-points): 9 s on 16 vCPUs (Intel Xeon).", "Together these used 15 vCPU-minutes."]}}